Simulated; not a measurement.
{"formula": "MgZrAs", "space_group": "P4/nmm", "property": "relaxed structure and formation energy", "method": {"name": "r²SCAN", "program": "dft", "known_error": "On compounds other than oxides and halides in our tests, it missed measured formation enthalpies by 0.06 eV per atom and volumes by 1.6% on average. Its competing phases and elements may have used any of our builds. Put on one zero, their energies agreed within 0.13 meV per atom in nine of ten, but about one magnetic run in fifty ended in another state."}, "notes": ["A learned potential took the relaxation's first steps, and DFT finished it. No distortion of lower symmetry was looked for, except any that an order of spins or orbitals brings, so the crystal may be unstable against one.", "The hull is built from a list of measured and predicted phases of these elements, in the same method. Most of those were relaxed by a learned potential and then loosely by DFT, which in a few left the potential's cell as it was.", "In our tests the cohesive energies of 22 transition metals missed by 0.4 eV per atom on average, and a compound carries its elements' errors in proportion.", "The states at the Fermi level are averaged over about 0.1 eV.", "The formation energy is relative to hcp Mg, ω-Zr (lower in r²SCAN than its usual form) and black As (not its usual form).", "Our list of phases has no other structure of this formula, so none was compared."], "values": {"formation_energy_eV_per_atom": -0.768, "energy_above_hull_meV_per_atom": 120, "cohesive_energy_eV_per_atom": 4.19, "band_gap_eV": 0.0, "states_at_fermi_level_per_eV_per_atom": 0.47, "unenhanced_sommerfeld_coefficient_mJ_per_K2_per_mol_of_atoms": 1.1, "density_g_per_cm3": 5.44, "volume_Å3_per_atom": 19.37, "magnetic_order": "none", "dimensions_of_bonding": 3, "is_polar": false, "nearest_neighbours_Å": {"Zr–As": 2.72, "Mg–Mg": 2.75}, "neighbours": {"Mg": "4 Mg at 2.75 Å, 4 As at 3.00 Å and 4 Zr at 3.33 Å", "Zr": "5 As (1 at 2.72 and 4 at 2.78 Å), 4 Mg at 3.33 Å and 4 Zr at 3.58 Å", "As": "5 Zr (1 at 2.72 and 4 at 2.78 Å) and 4 Mg at 3.00 Å"}, "lowest_mixture_of_other_formulas": [{"formula": "Zr3As2", "space_group": "Pnma", "share_of_atoms": 0.556, "formation_energy_eV_per_atom": -1.201, "structure_is_from": "the Materials Project"}, {"formula": "Mg3As2", "space_group": "Ia-3", "share_of_atoms": 0.278, "formation_energy_eV_per_atom": -0.794, "structure_is_from": "the Materials Project"}, {"formula": "Mg", "share_of_atoms": 0.167}], "energy_above_that_mixture_meV_per_atom": 120}, "structure": {"origin_choice": 2, "cell": {"a": 3.883, "c": 7.709}, "sites": [["Mg", "2a", 0.75, 0.25, 0], ["Zr", "2c", 0.25, 0.25, 0.3505], ["As", "2c", 0.25, 0.25, 0.7036]], "relaxed_in": "r²SCAN", "before_relaxation": {"source": "a calculated one from the Alexandria database", "space_group": "P4/nmm", "origin_choice": 2, "cell": {"a": 3.89, "c": 7.794}, "sites": [["Mg", "2a", 0.75, 0.25, 0], ["Zr", "2c", 0.25, 0.25, 0.3513], ["As", "2c", 0.25, 0.25, 0.7046]]}}, "notes_on_the_results": {"notes": ["Through its 4 As, Mg shares edges with 4 Mg and 4 Zr, and corners with 4 Mg (Mg–As–Mg 81°) and 12 Zr. Through its 5 As, Zr shares edges with 4 Mg and 8 Zr, and corners with 12 Mg and 4 Zr (Zr–As–Zr 163°).", "No lower state came from starting with parallel or opposed spins."]}, "run_times": {"relaxation_and_ground_state": ["The learned potential PET-MAD, first guess at the structure, which DFT may not use (6 atoms): 10 s on 4 vCPUs (Intel Xeon).", "r²SCAN single point, 13 runs: from 8 s (6 atoms, 294 k-points, light settings) to 27 s (12 atoms, 196 k-points, spin-polarised, light settings) on 4 vCPUs (Intel Xeon), summing to 3.3 min.", "r²SCAN single point (12 atoms, 192 k-points, spin-polarised, light settings): 11 s on 16 vCPUs (Intel Xeon).", "r²SCAN relaxation (6 atoms, 384 k-points, 6 steps): 22 s on 4 vCPUs (Intel Xeon).", "r²SCAN single point with band energies (6 atoms, 384 k-points, bands at 175 k-points): 12 s on 4 vCPUs (Intel Xeon).", "Together these used 19 vCPU-minutes."]}}